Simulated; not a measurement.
{"formula": "CsMn2GeI8", "space_group": "C2/m", "property": "relaxed structure and formation energy", "method": {"name": "r²SCAN+U+rVV10 (U = 1.7 eV on Mn)", "program": "dft", "known_error": "On oxides and halides with a U in our tests, it missed measured formation enthalpies by 0.03 eV per atom and volumes by 2% on average. Its competing phases and elements may have used any of our builds. Put on one zero, their energies agreed within 0.13 meV per atom in nine of ten, but about one magnetic run in fifty ended in another state."}, "notes": ["A learned potential took the relaxation's first steps, and DFT finished it. No distortion of lower symmetry was looked for, except any that an order of spins or orbitals brings, so the crystal may be unstable against one.", "The values with spin–orbit coupling rest on a further run, with no atom moved and the spins started along c. All the others leave it out.", "The hull is built from a list of measured and predicted phases of these elements, in the same method. Most of those were relaxed by a learned potential and then loosely by DFT, which in a few left the potential's cell as it was.", "The energies of the metals with a U, and of O₂, F₂ and Cl₂, each have a shift that is fitted to measured formation enthalpies.", "A label such as I1 counts that element's sites, in the structure's order.", "Our list of phases has no other structure of this formula, so none was compared.", "r²SCAN+U+rVV10 can choose the wrong magnetic order, or give one to a crystal that really has none."], "caution": "Some of these results are doubtful; see the notes after them.", "structure": {"cell": {"a": 11.937, "b": 8.11, "c": 10.353, "beta": 100.93}, "sites": [["Cs", "2a", 0, 0, 0], ["Mn", "4i", 0.3871, 0, 0.7046], ["Ge", "2c", 0, 0, 0.5], ["I", "4i", 0.2342, 0, 0.4741], ["I", "4i", 0.3217, 0, 0.9352], ["I", "8j", 0.0446, 0.2507, 0.7025]], "relaxed_in": "r²SCAN+U+rVV10 (U = 1.7 eV on Mn)", "before_relaxation": {"source": "a calculated one from the Alexandria database", "space_group": "C2/m", "cell": {"a": 12.091, "b": 8.292, "c": 11.168, "beta": 97.11}, "sites": [["Cs", "2a", 0, 0, 0], ["Mn", "4i", 0.3814, 0, 0.7014], ["Ge", "2c", 0, 0, 0.5], ["I", "4i", 0.243, 0, 0.4989], ["I", "4i", 0.3191, 0, 0.9167], ["I", "8j", 0.0212, 0.2476, 0.696]]}}, "values": {"formation_energy_eV_per_atom": -0.721, "energy_above_hull_meV_per_atom": 115, "band_gap_eV": 0.0, "states_at_fermi_level_per_eV_per_atom": 0.14, "unenhanced_sommerfeld_coefficient_mJ_per_K2_per_mol_of_atoms": 0.32, "density_g_per_cm3": 4.49, "volume_Å3_per_atom": 41.0, "magnetic_order": "ferromagnetic", "kind_of_order_is_decided_in_this_method": true, "net_moment_μB_per_formula_unit": 9.02, "formation_energy_with_spin_orbit_eV_per_atom": -0.712, "band_gap_with_spin_orbit_eV": 0.0, "states_at_fermi_level_with_spin_orbit_per_eV_per_atom": 0.2, "dimensions_of_bonding": 3, "is_polar": false, "nearest_neighbours_Å": {"Mn–I": 2.65, "Ge–I": 2.86, "Cs–I": 3.81}, "neighbours": {"Cs": "10 I (4 at 3.81, 2 at 4.02 and 4 at 4.57 Å) [2 more I at 5.17 Å]", "Mn": "4 I (1 at 2.65, 1 at 2.72 and 2 at 2.76 Å) [MnI₄ tetrahedron, angles 94 to 122°]", "Ge": "6 I (2 at 2.86 and 4 at 2.90 Å) [GeI₆ octahedron]", "I1": "1 Mn at 2.72 Å and 1 Ge at 2.86 Å (Mn–I–Ge 115°)", "I2": "1 Mn at 2.65 Å and 3 Cs (1 at 4.02 and 2 at 4.57 Å)", "I3": "1 Mn at 2.76 Å, 1 Ge at 2.90 Å (Mn–I–Ge 119°) and 1 Cs at 3.81 Å"}, "lowest_mixture_of_other_formulas": [{"formula": "MnI2", "space_group": "P-3m1", "share_of_atoms": 0.375, "formation_energy_eV_per_atom": -0.848, "structure_is_from": "the Materials Project"}, {"formula": "GeI4", "space_group": "Pa-3", "share_of_atoms": 0.208, "formation_energy_eV_per_atom": -0.298, "structure_is_from": "the Materials Project"}, {"formula": "CsGeI3", "space_group": "R3m", "share_of_atoms": 0.208, "formation_energy_eV_per_atom": -0.933, "structure_is_from": "the Materials Project"}, {"formula": "CsMnI3", "space_group": "P6_3/mmc", "share_of_atoms": 0.208, "formation_energy_eV_per_atom": -1.257, "structure_is_from": "the Materials Project"}], "energy_above_that_mixture_meV_per_atom": 115}, "notes_on_the_results": {"notes": ["The states at the Fermi level are averaged over about 0.1 eV. Its bands overlap so little that this average may be what gives it most of them, so they and the Sommerfeld coefficient are only rough.", "Through its 4 I, Mn shares corners with 3 Ge. Through its 6 I, Ge shares corners with 6 Mn. That count leaves out Cs.", "The formation energy is relative to bcc Cs, Mn's fitted energy, diamond Ge and solid I₂.", "Occupations of the d shells' natural orbitals, out of 1 for each spin, with U = 1.7 eV on Mn: Mn, majority 1.00 × 2, 0.99 × 3 and minority 0.08 × 3, 0.04, 0.03.", "The electrons with a U may settle in several states, and this is the lowest that a search found in this cell.", "Any gap is under 0.05 eV, as the valence and conduction bands touch or nearly do.", "With spin–orbit coupling it has no gap, as the valence and conduction bands, of both spins together, overlap by at least 0.02 eV. Without it there is none, as they touch.", "The crystal comes out as a metal with its U, which suits insulators: a U favours moments, and an order of charges or orbitals that would open a gap can be missed."]}, "run_times": {"relaxation_and_ground_state": ["The learned potential PET-OMat, first guess at the structure, which DFT may not use (12 atoms): 11 s on 4 vCPUs (AMD EPYC).", "r²SCAN+U+rVV10 single point, 4 runs (12 atoms, spin-polarised): from 16 s (16 k-points, light settings) to 32 s (18 k-points) on 4 vCPUs (Intel Xeon), summing to 93 s.", "r²SCAN+U+rVV10 single point, 26 runs (spin-polarised, light settings): from 12 s (12 atoms, 48 k-points) to 89 s (48 atoms, 16 k-points) on 16 vCPUs (Intel Xeon), summing to 9.6 min.", "r²SCAN+U+rVV10 search for the lowest filling of the orbitals, 2 runs (12 atoms, 9 k-points, spin-polarised, light settings): 39 to 56 s each on 4 vCPUs (Intel Xeon).", "r²SCAN+U+rVV10 relaxation, 5 runs (spin-polarised): from 30 s (12 atoms, 75 k-points, 2 steps) to 3.0 min (24 atoms, 98 k-points, 6 steps) on 16 vCPUs (Intel Xeon), summing to 7.0 min.", "r²SCAN+U+rVV10 single point with band energies, 5 runs (12 atoms, 196 k-points, spin-polarised): from 46 s (bands at 26 k-points) to 2.9 min (bands at 47 k-points) on 16 vCPUs (Intel Xeon), summing to 7.9 min.", "r²SCAN+U+rVV10 single point with density of states (12 atoms, 48 k-points, 384-point k-mesh for the density of states, spin-polarised): 88 s on 16 vCPUs (Intel Xeon).", "r²SCAN+U+rVV10+SOC single point with density of states (12 atoms, 48 k-points, 384-point k-mesh for the density of states): 12 min on 16 vCPUs (Intel Xeon).", "r²SCAN+U+rVV10+SOC single point with band energies (12 atoms, 48 k-points, bands at 16 k-points): 49 s on 16 vCPUs (Intel Xeon).", "Together these used 11 vCPU-hours."]}}